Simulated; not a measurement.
{"formula": "LaCo4Cu", "space_group": "P-6m2", "property": "electric field gradients and quadrupole couplings", "method": {"name": "r²SCAN", "program": "dft", "known_error": "In our tests on 74 crystals, none a known magnet or with a U, 83 quadrupole couplings lay typically 10% from the measured ones, but small ones can be far off, and in four salts with nearly degenerate d orbitals Fe's Mössbauer splittings were mostly 1.6 to 3 times too large."}, "notes": ["The gradients are for atoms at rest. Vzz is the tensor's principal value of largest size. A coupling is the size of eQVzz/h, for the isotope's tabulated quadrupole moment Q (Stone, IAEA, INDC(NDS)-0833, 2021). A site's number counts its element's sites in the structure's order.", "The gradients are those of the magnetic state, whose order, uneven filling of the orbitals or slight distortion can give a site a gradient or an asymmetry that the structure's symmetry forbids. Where it makes a site's atoms differ, the largest is given. An NQR line leaves out the hyperfine field of that order, which would split it.", "The remaining notes are on the crystal's structure and ground state.", "r²SCAN puts the magnetic metals Cr, Fe and Co too low in energy beside many of their compounds, so one that has been made can seem unstable, most of all where that element is among its competing phases.", "r²SCAN can give a metal moments that are too large, or that the real one lacks, and can choose the wrong order."], "caution": "Some of these results are doubtful; see the notes after them.", "structure": {"cell": {"a": 5.031, "c": 3.998}, "sites": [["La", "1a", 0, 0, 0], ["Co", "1c", "1/3", "2/3", 0], ["Co", "3k", 0.4992, 0.5008, 0.5], ["Cu", "1e", "2/3", "1/3", 0]], "relaxed_in": "r²SCAN", "starting_structure": "a guess, made by putting other elements into another crystal's structure, and relaxing or resizing it with learned potentials"}, "values": {"sites": {"La": {"Vzz_1e21_V_per_m2": 3.53, "asymmetry": 0.0, "isotope": "139La", "quadrupole_coupling_size_MHz": 17.6, "highest_NQR_line_MHz": 3.76}, "Co1": {"Vzz_1e21_V_per_m2": -4.89, "asymmetry": 0.0, "isotope": "59Co", "quadrupole_coupling_size_MHz": 49.6, "highest_NQR_line_MHz": 10.6}, "Co2": {"Vzz_1e21_V_per_m2": 2.29, "asymmetry": 0.12, "isotope": "59Co", "quadrupole_coupling_size_MHz": 23.3, "highest_NQR_line_MHz": 4.99}, "Cu": {"Vzz_1e21_V_per_m2": -5.31, "asymmetry": 0.0, "Vzz_axis": "along c", "isotope": "63Cu", "quadrupole_coupling_size_MHz": 28.2, "highest_NQR_line_MHz": 14.1}}}, "ground_state": {"method": "r²SCAN", "program": "dft", "energy_above_hull_meV_per_atom": 121, "magnetic_order": "ferromagnetic"}, "notes_on_the_results": {"notes": ["By Löwdin's projections, Cu's d orbitals hold 9.69 electrons, and dxy + dx²−y² − (dxz + dyz)/2 − dz² is +0.03, with z along the axis of Vzz. These counts move charge from anions to cations, so they compare only between sites with like neighbours, and to about 0.03 electron. A positive imbalance makes Vzz more positive, but uneven p orbitals, which aren't counted, often outweigh it.", "At La, Co1 and Co2, a coarser mesh of k-points may change the gradient by up to a quarter, or by 0.04 × 10²¹ V/m² where it is small.", "The remaining notes are on the crystal's structure and ground state.", "The search of magnetic orders also led to another form, with space group Amm2 and 14.86 Å³ per atom, which is 8 meV per atom lower, and which the energy above the hull doesn't count."]}, "run_times": {"this_property": ["r²SCAN single point with electric field gradients, 2 runs (6 atoms, spin-polarised): 61 s (2,704 k-points) and 81 s (5,376 k-points) on 16 vCPUs (AMD EPYC).", "r²SCAN single point (6 atoms, 1,400 k-points, spin-polarised): 2.3 min on 4 vCPUs (AMD EPYC).", "Together these used 47 vCPU-minutes."]}}